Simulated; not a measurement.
{"fragment": "AlClF", "formula": "AlClF", "face": "RhAl(110)", "about": "Part of a network of reactions for the thermal atomic layer deposition of RhAl on itself. The slab was cut from the crystal at rev-vdW-DF2's lattice (a = 2.990 Å), and is 6.4 Å thick, with its lowest 50% of atoms held and Al and Rh outermost. In rev-vdW-DF2 it had the lowest surface energy of 8 endings of 5 low-index faces that aren't polar, each in its smallest cell, at chemical potentials midway between those of the film's equilibria with its two neighbouring solids. In rev-vdW-DF2's tests of this slab with Cl, CO and an adatom, a finer k-mesh than the energies' moved an energy of adsorption by up to 0.04 eV (2.3%), a wider cell (where the site was the same) by 0.009 eV (0.5%), and more held layers by 0.06 eV (3.7%), where the percentages are of those energies' mean size.", "method": "Plane-wave PAW DFT. rev-vdW-DF2 made the structures and vibrations, from starts that learned potentials proposed, and r²SCAN+rVV10, optB88-vdW and RPBE are single points on those structures. optB88-vdW is close kin to rev-vdW-DF2, so their agreement shows little, and RPBE has no dispersion, so it binds large fragments too weakly. A star marks what is adsorbed. Each fragment is alone in its cell on a clean face, where a film that grows is crowded and rough. Energies are electronic, with no zero-point energy unless they say so. The slab is Al32Rh32, with its lowest 32 atoms held, in a cell of 1.01 nm² by 22.5 Å, with a dipole correction. Its k-mesh is 2×2 shifted for structures and 3×3 for energies, which are extrapolated from a Gaussian smearing of 0.2 eV. Each energy had a search for lower electronic states. rev-vdW-DF2's also tested for a magnet, and the other methods have spin only where it found one. Free molecules and solids were relaxed in rev-vdW-DF2 too, in cells and meshes of their own, and each method has one cutoff for them and the slab. Atoms count as bonded within 1.22 times the sum of their covalent radii plus 0.1 Å, and hollows of different stacking aren't told apart. Wavenumbers are with the slab held still, so by the reduced mass the stretch of a bond to one of its atoms is too low, by up to about half where that atom is much the lighter.", "search": "The learned potential PET-MAD relaxed 112 starts, which were made by docking it at random sites. It then tried 64 changes to the lowest. Another learned potential relaxed 144 more starts. DFT relaxed 5 of the proposed structures.", "known_errors": ["Against 9 binding energies of H, O and small molecules on Ru, Rh and Ir, derived from measurements, the mean absolute error was 0.33 eV (29% of the mean size) in rev-vdW-DF2, 0.49 (43%) in r²SCAN+rVV10, 0.33 (29%) in optB88-vdW and 0.29 (25%) in RPBE. In rev-vdW-DF2, all of them were too strong. RPBE's error is mostly that of NH₃ and two alkanes, which it binds too weakly or not at all. In rev-vdW-DF2, 7 differences between them of over 0.2 eV (0.61 on average) were 25% off, and 100% had the right sign. So rev-vdW-DF2 missed our pass mark (0.2 eV and 25%, with differences under 50% off and 85% right in sign). Trends between faces are barely tested. No measured case had a halogen, a precursor or a large ligand, or was on Mo or a compound.", "In all 26 whole reactions that were checked against tabulated enthalpies (of metal halides, carbonyls and RuO₄), all four methods put the way from the gaseous precursor to the film too far uphill, by a mean 1.6 to 1.9 eV a molecule (47% to 57% of the mean size). Their spread doesn't show this error, and how it's shared among the steps is unknown.", "A random 75 early fragments were searched again, about three times as hard and from another seed. In rev-vdW-DF2 that found a state over 0.1 eV lower (3% of a mean formation energy) in 6 of them, by at most 0.8 eV. The larger ones among them had had about 50 to 65 starts on PET-MAD, where later ones have 112."], "first_starts_that_became_something_else_on_PET-MAD": {"AlF* + Cl*": 12}, "formation_energy_eV": {"reaction": "Al(solid) + HCl(g) + HF(g) → AlClF* + H2(g)", "rev-vdW-DF2": -4.14, "r²SCAN+rVV10": -4.36, "optB88-vdW": -4.39, "RPBE": -3.52, "range": "0.87 eV, 21% of their mean size (0.25 eV without RPBE)", "signs": "agree"}, "in_rev-vdW-DF2": {"bonded": "Al to 2 Al and 2 Rh; F to 1 Al", "bonds_to_the_slab_Å": {"Al1–Rh(s)": [2.52, 2.52], "Al1–Al(s)": [2.72, 2.98], "F3–Al(s)": [1.94]}, "own_bonds_Å": {"Al1–Cl2": 2.11, "Al1–F3": 1.81}, "bader_charge_e": 0.27, "bader_charges_e": {"Al1": 2.03, "Cl2": -0.8, "F3": -0.95}, "work_function_eV": {"clean": 5.05, "with_it": 5.56}, "d_band_centre_of_the_bonded_atoms_when_clean_eV": -1.61, "largest_move_of_a_slab_atom_Å": 0.22, "wavenumbers_cm-1": "47 55 119 145 151 202 290 499 562", "poses_and_their_eV_above_it_on_the_structures_mesh": [["Al to 2 Al and 2 Rh; F to 1 Al", 0.0], ["Al to 2 Al and 2 Rh; Cl to 1 Al", 0.12], ["Al to 1 Rh; Cl to 1 Rh", 0.28]], "structure_Å": "Al1 0.00 0.00 1.90; Cl2 -0.77 0.54 3.79; F3 1.47 -1.04 2.10; Al(s) -1.86 1.31 -0.03; Al(s) 1.73 -1.22 0.18; Rh(s) 0.74 1.27 -0.15; Rh(s) -0.95 -1.12 -0.15"}, "run_times": ["a search for a fragment's poses with the learned potential PET-MAD (67 atoms): 359 s on 16 vCPUs (AMD EPYC).", "relaxations with a learned potential, and not DFT (67 atoms): 20 s on one shared H100.", "rev-vdW-DF2 relaxation of a slab, 6 runs (64 to 67 atoms): 21 to 111 s each on 16 vCPUs (AMD EPYC, Intel Xeon).", "rev-vdW-DF2 single point on a slab, with a search for lower electronic states, 3 runs (64 to 67 atoms): 12 to 139 s each on 16 vCPUs (AMD EPYC).", "r²SCAN+rVV10 single point on a slab, with a search for lower electronic states, 2 runs (64 to 67 atoms): 55 to 116 s each on 16 vCPUs (AMD EPYC).", "optB88-vdW single point on a slab, with a search for lower electronic states, 2 runs (64 to 67 atoms): 19 to 36 s each on 16 vCPUs (AMD EPYC).", "RPBE single point on a slab, with a search for lower electronic states, 2 runs (64 to 67 atoms): 16 to 30 s each on 16 vCPUs (AMD EPYC).", "rev-vdW-DF2 force constants of an adsorbate by finite differences in the DFT code (67 atoms): 271 s on 16 vCPUs (Intel Xeon)."]}